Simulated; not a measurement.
{"formula": "C22H24N2O6", "space_group": "P-1", "property": "band gap", "method": {"name": "HSE06, without phonons or spin–orbit coupling, but for the values that name the coupling", "program": "dft", "known_error": ""}, "notes": ["Coordinates of k are in the reciprocal axes of the conventional cell."], "structure": {"cell": {"a": 4.972, "b": 5.245, "c": 17.229, "alpha": 93.62, "beta": 89.08, "gamma": 102.09}, "sites": [["C", "2i", 0.0255, 0.3153, 0.2693], ["C", "2i", 0.0837, 0.8329, 0.9436], ["C", "2i", 0.0952, 1.0062, 0.0725], ["C", "2i", 0.1051, 0.9156, 0.683], ["C", "2i", 0.1133, 0.8282, 0.597], ["C", "2i", 0.1268, 0.6836, 0.87], ["C", "2i", 0.1695, 0.0479, 0.1548], ["C", "2i", 0.1718, 0.3021, 0.4334], ["C", "2i", 0.1865, 0.8333, 0.0186], ["C", "2i", 0.2971, 0.5325, 0.3854], ["C", "2i", 0.3114, 0.4459, 0.2994], ["H", "2i", 0.0183, 0.9345, 0.3088], ["H", "2i", 0.1056, 0.5404, 0.7277], ["H", "2i", 0.1605, 0.3661, 0.4947], ["H", "2i", 0.2032, 0.9943, 0.563], ["H", "2i", 0.1714, 0.6815, 0.3928], ["H", "2i", 0.249, 0.6886, 0.5892], ["H", "2i", 0.3112, 0.0012, 0.7052], ["H", "2i", 0.3047, 0.1591, 0.4298], ["H", "2i", 0.3976, 0.6096, 0.2645], ["H", "2i", 0.4123, 0.7132, 0.0905], ["H", "2i", 0.4442, 0.3044, 0.2922], ["H", "2i", 0.5027, 0.6261, 0.4065], ["O", "2i", 0.2649, 0.52, 0.8576], ["O", "2i", 0.3258, 0.9395, 0.1883], ["O", "2i", 0.3568, 0.6803, 0.036], ["N", "2i", 0.0307, 0.2325, 0.1868]], "relaxed_in": "r²SCAN+rVV10", "starting_structure": "a measured one from the Crystallography Open Database"}, "values": {"band_gap_eV": 2.26, "gap_type": "indirect", "valence_top_at": "Γ", "conduction_bottom_at": "zone-boundary point k = (0.5, −0.5, 0.5)", "least_direct_gap_eV": 2.64, "least_direct_gap_at": "Γ", "band_gap_with_spin_orbit_eV": 2.26}, "ground_state": {"method": "r²SCAN+rVV10", "program": "dft", "energy_above_hull_meV_per_atom": 147, "band_gap_eV": 1.53, "magnetic_order": "none"}, "notes_on_the_results": {"notes": ["Spin–orbit coupling doesn't change the gap in r²SCAN on this structure, and so is taken not to change HSE06's.", "The remaining notes are on the crystal's structure and ground state.", "Its volume ends 5% smaller than in the measured structure from which it began. The calculation leaves out thermal and zero-point expansion."]}, "run_times": {"this_property": ["HSE06 single point with band energies (54 atoms, 30 k-points, bands at 6 k-points): 35 s on 32 vCPUs (AMD EPYC).", "r²SCAN single point, 2 runs (54 atoms): 5 s (24 k-points) and 15 s (98 k-points) on 16 vCPUs (AMD EPYC).", "r²SCAN single point with band energies, 2 runs (54 atoms, 24 k-points): 10 s (bands at 29 k-points) and 20 s (bands at 91 k-points) on 16 vCPUs (Intel Xeon).", "r²SCAN+SOC single point with band energies (54 atoms, 24 k-points, with a search for the band edges over many further k-points): 32 s on 16 vCPUs (AMD EPYC).", "Together these used 41 vCPU-minutes.", "Of these, the runs added for a study of the band edges with spin–orbit coupling (methods run: r²SCAN, r²SCAN+SOC) used 22 vCPU-minutes.", "A calculation may also rest on runs that weren't added for it."]}}